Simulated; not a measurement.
{"film": "amorphous Ga–Zn oxide (Ga:Zn = 1:5)", "defect": "one or two trapped holes", "series": "Trapped holes in amorphous Ga–Zn oxide (Ga:Zn = 1:5), from site to site", "method": "Plane-wave PAW DFT in our DFT code, at the one k-point (¼, ¼, ¼) and at the film's own fixed lattice. r²SCAN found the structures, with the middle of a smooth cutoff at 330 eV in the searches and then at 540 eV. HSE06, DD-PBE0 and HISS are single points at those structures, at 510 eV. DD-PBE0 has 1/ε∞ = 0.288 of exact exchange, by the film's calculated ε∞, and HISS is a double range-separated hybrid. An even number of electrons was relaxed without spin, and then tested for a lower magnetic state in r²SCAN, but not in the hybrids. \"HSE06, relaxed\" is no single point, but has each structure converged again in HSE06. At each charge DFT relaxed starting structures about the site. Where a first round of those gave a form of the wanted sort, with an even number of electrons, a learned potential proposed more. The lowest form of that sort was taken, which needn't be the lowest in the cell. Where hops were searched, it then settled, step by step, into any lower minimum that it reaches with its charge kept, either over less than 0.2 eV or, if that minimum is no hop away, by a way no higher than its lowest hop. The film wasn't annealed about it. No atom comes or goes, and charge 0 is the perfect film. At +2 two O are bonded, as a peroxide. The first starts lay within about 3.5 Å of the chosen O, and were followed wherever they relaxed to. At +1 one hole is trapped, within 4.2 Å of the chosen O, and may lie on other atoms. A single hole counts as trapped if two atoms have at least 0.45 of its spin in r²SCAN, by Hirshfeld's moments. r²SCAN tends to spread a hole, and to distort the film too little about it. It may find none where a hybrid would, and the hybrids' single points may bind one too weakly. That, or a missed form, would make the correlation energy U too low. So a hole was also relaxed in HSE06 directly, with the metals pushed back from one O near the defect, and the spin set there. It began from r²SCAN's lowest minimum, or from the form with no hole, and r²SCAN's starts may include its result. In \"HSE06, relaxed\", levels and comparisons between sites take the lower of the two forms, unless that hole went over 4.2 Å away. Where it's over 0.1 eV the lower, those comparisons leave out the other methods' values that involve this charge, as a film's means always do. They leave out those values in every method where HSE06's hole didn't stay at the defect, and r²SCAN's lies over 0.2 eV above one that spread or went elsewhere. A formation energy has the Fermi level at the same method's conduction edge and has Kumagai and Oba's correction for a charge's images. A level (q/q′) is the Fermi level at which those charges' lowest forms tie. Unless they say otherwise, levels are counted from the same method's conduction edge in the perfect cell, with its atoms at rest, so a positive one is in the band. The valence edge is that cell's highest filled level, and a level under it means that the holes would rather be in the band. Two charges' forms may lie at different places, and what is calculated from both then includes the energy of that move. The edges are from a 2×2×2 mesh through Γ. Electrons that spread over more than a quarter of the atoms are the band's, and give no value. Atoms' charges and spins, lengths and harmonic wavenumbers are r²SCAN's, the last with all but the defect's own atoms held. A free energy adds the ideal gases, those atoms' modes and an O₂'s spin states, less the chosen O's three modes for each O of the film that those atoms include or replace, and no other change in the film's vibrations or edges. To see whether the glass itself had relaxed, each of r²SCAN's forms was undone and relaxed, which can miss a gain. A form one hop away wasn't, and may include one. It's the end of a hop that was recorded, and others may end lower. In, Ga and Zn count as bonded to O, F or N within 2.65, 2.35 and 2.5 Å, and to Cl within 0.35 more. Two anions are bonded within 2.1 Å, or 2.3 with Cl. A metal's count of O leaves out an added O₂. Its bond to O is broken or made if it passes that length by 0.15 Å on both sides. Coordinates are in Å from the middle of the defect's anions, or from the O that has most of a lone hole, as are a form's distances to the chosen site and to other forms. The film's change leaves out any atom that is added or taken out, with its bonds.", "film's_making": "The film is modelled by 7 cubic, periodic and stoichiometric cells of 150 atoms, with no surface and no hydrogen of their own. A learned potential cooled each from a melt, at 30 K/ps from 1,900 to 700 K, at no pressure. Most compositions were cooled more slowly, but those like this one then tend to crystallise. 1 more of this film's cells was dropped for beginning to crystallise. r²SCAN relaxed the cells to zero pressure, though a cube keeps a shear stress of about 1 GPa, and aged them: it put a vacancy (neutral, and +2) or a proton at each O, or a hydride beside each metal atom, relaxed, undid that and relaxed again, and kept any form that was over 0.04 eV lower with no O–O or metal–metal bond. A wider search can still find lower ones. A sputtered or ALD film isn't made so, and its structure may differ.", "known_errors": "At 30 sites of ten such defects in three compositions, r²SCAN's search was repeated with up to twice the starts and other random shakes. Of their 55 forms, 51 kept their energy within 0.05 eV. The other four differed by 0.3 to 0.5 eV (20 to 35% of r²SCAN's mean gap), two each way, so a search can miss a lower form. In cells four times as large, relaxed again in r²SCAN at the lower cutoff and with no new search, 55 formation energies moved by 0.13 eV, and 39 levels by 0.12 (root mean squares; both about 9% of that gap). Those of charged added O, of two holes and of two trapped electrons moved by up to 0.5. One lone hole spread further there. At the same structures, 16 r²SCAN levels differed in VASP by 0.04 eV, and 47 formation energies by 0.08 (root mean squares; 3 and 6% of that gap). From each method's conduction edge, 27 two-electron levels of added O, and of N, F or Cl in an O's place, lay on average 0.60 eV higher in r²SCAN than in the RPA with G₀W₀'s edge, and 0.42 higher in HSE06 (20 and 14% of G₀W₀'s gap). DD-PBE0's and HISS's differed from the RPA's by 2 and 4% of it (root mean squares).", "lab_check": "No energy or level of this defect in an amorphous film was compared with a measurement, so those and their trends with composition are unchecked. We found no sound measured energy of a peroxide of In, Ga or Zn. In crystals, the enthalpies of making Li₂O₂, SrO₂ and BaO₂ from their metals' oxides and O₂ were compared with measured ones, at 298 K and with r²SCAN's harmonic modes. HSE06's were too high by 0.29 eV for each added O (a root mean square; 49% of their size), which misses our bar of 0.2 eV, DD-PBE0's by 49%, HISS's by 41% and r²SCAN's by 27%. HSE06's changes between metals were off by 17% of the measured changes, within our bar of 50%. In crystalline β-Ga₂O₃ a spin resonance is put down to a hole that traps itself on one O, though that is disputed. r²SCAN's search found none there, which is a miss. HSE06's direct relaxation was added after that, and so doesn't count, but traps one, with its level 0.14 eV (3% of the gap) over the valence edge. HSE06's gap of amorphous InGaZnO₄ is 21% under measured ones, and DD-PBE0's and HISS's are 8 to 9% over.", "cell": {"atoms": "Ga12 Zn60 O78", "side_Å": 12.43, "film's_density_g/cm³": 5.27}, "site": "cell 2, site 106, an O that was chosen for having the largest share of its cell's highest filled level in r²SCAN", "that_O_in_the_perfect_film": {"its_metals_(and_how_many_O_each_has)": "Zn at 1.86 Å (4 O), Zn at 1.87 Å (4 O), Zn at 1.90 Å (4 O)", "Bader_charge_e": -1.28, "electron's_potential_energy_over_the_mean_at_O_eV": 1.05}, "cell's_gap_eV": {"r²SCAN": 1.29, "HSE06": 2.49, "DD-PBE0": 3.56, "HISS": 3.38, "HSE06, relaxed": 2.52}, "calculated_static_permittivity_in_the_correction": 11.1, "charges": [{"charge": "+2", "starting_structures": "59, of which 9 shared their charge with a band, or had no bond to hold it", "it_is": "a peroxide ion", "bonds": ["O–O at 1.506 Å"], "its_anions": [{"atom": "O", "its_metals_(and_how_many_O_each_has)": "Zn at 2.00 Å (4 O), Zn at 2.02 Å (4 O)", "Bader_charge_e": -0.67}, {"atom": "O", "its_metals_(and_how_many_O_each_has)": "Zn at 2.03 Å (4 O), Zn at 2.05 Å (4 O), Zn at 2.15 Å (4 O)", "Bader_charge_e": -0.73}], "from_the_chosen_site_Å": 1.25, "film's_change": {"furthest_move": "O by 1.65 Å", "move_over_0.5_Å": "5 O, 7 Zn and 1 Ga", "bonds_broken": "1 Ga–O and 8 Zn–O", "bonds_made": "1 Ga–O and 6 Zn–O"}, "its_own_atoms'_wavenumbers_cm⁻¹": [819, 523, 427, 375, 274, 217], "of_which_the_images'_correction_in_r²SCAN_eV": 0.48}, {"charge": "+1", "starting_structures": "12, of which 11 spread the hole over many atoms", "atoms_with_at_least_0.1_of_the_hole's_spin": [{"atom": "O", "its_metals_(and_how_many_O_each_has)": "Zn at 1.94 Å (4 O), Zn at 1.95 Å (4 O), Zn at 2.11 Å (4 O)", "Bader_charge_e": -0.91, "spin": 0.61}, {"atom": "O", "its_metals_(and_how_many_O_each_has)": "Zn at 1.88 Å (4 O), Zn at 1.89 Å (4 O), Zn at 1.95 Å (4 O)", "Bader_charge_e": -1.12, "spin": 0.29, "from_the_first_Å": 2.51}], "film's_change": {"furthest_move": "O by 1.63 Å", "move_over_0.5_Å": "3 O, 9 Zn and 1 Ga", "bonds_broken": "1 Ga–O and 9 Zn–O", "bonds_made": "1 Ga–O and 7 Zn–O"}, "of_which_the_images'_correction_in_r²SCAN_eV": 0.11, "the_hole_as_it_relaxed_in_HSE06_directly,_with_that_method's_lengths_and_spins": {"atoms_with_at_least_0.1_of_the_hole's_spin": [{"atom": "O", "its_metals_(and_how_many_O_each_has)": "Zn at 2.00 Å (4 O), Zn at 2.00 Å (4 O), Zn at 2.07 Å (4 O)", "spin": 0.85}], "from_the_chosen_site_Å": 0.07, "from_the_other_charges'_forms_Å": {"+2": 1.2}, "film's_change": {"furthest_move": "Zn by 0.16 Å"}}}], "between_the_charges'_forms_in_r²SCAN_Å": {"+2 and +1": 1.3}, "levels_from_the_conduction_edge_eV": {"(+2/0)": {"HSE06, relaxed": -1.77}, "(+2/+1)": {"HSE06, relaxed": -1.3}, "(+1/0)": {"HSE06, relaxed": -2.25}}, "those_levels_over_the_valence_edge_eV": {"(+2/0)": {"HSE06, relaxed": 0.75}, "(+2/+1)": {"HSE06, relaxed": 1.22}, "(+1/0)": {"HSE06, relaxed": 0.28}}, "correlation_energy_U,_the_second_electron's_level_less_the_first's_eV": {"HSE06, relaxed": -0.95}, "notes": ["At charge +1, relaxing in HSE06 led to another structure, with a move of 0.5 Å, so that has no value.", "At charge +1, the film doesn't go back once the defect is undone, but in r²SCAN stays 1.03 eV over where it began.", "At charge +1, r²SCAN's search also reached a form that is 0.54 eV lower, but isn't counted, as it spreads its hole over many atoms.", "In r²SCAN the level (+2/0) is under the valence edge, so that charge's holes would rather be in the band."], "note_on_the_runs": "A run of rough relaxations has up to four, with the time of all and the steps of the longest.", "run_times": ["rough r²SCAN relaxations of a search, in our DFT code, 37 runs (150 atoms): 48 to 1,847 s each on 4 vCPUs (AMD EPYC, Intel Xeon).", "relaxations with a learned potential, and not DFT (150 atoms): 4 s on one shared H100.", "r²SCAN relaxation and single point, in our DFT code, 5 runs (150 atoms): 148 to 328 s each on 8 vCPUs (AMD EPYC, Intel Xeon).", "single points in HSE06, DD-PBE0, HISS, with the search for lower states, in our DFT code, 3 runs (150 atoms): 34 to 87 s each on one H100.", "HSE06 relaxation and single point, in our DFT code, 4 runs (150 atoms): 20 to 49 s each on one H100.", "r²SCAN force constants by finite differences, in our DFT code, 2 runs (150 atoms): 194 to 855 s each on 8 vCPUs (AMD EPYC, Intel Xeon).", "single points in r²SCAN, HSE06, DD-PBE0, HISS, with the search for lower states, in our DFT code (150 atoms): 101 s on one H100.", "single points in HSE06, with the search for lower states, in our DFT code (150 atoms): 35 s on one H100."]}